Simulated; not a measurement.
{"molecule": "AlH(OEt)", "what": "The cross section and rate for the ionisation of ethoxohydridoaluminium by electrons, with its polarisability, in the gas", "formula": "C2H6AlO", "ligands": {"OEt": "ethoxo"}, "about": "Each species is calculated as one molecule in vacuum, in its lowest form found. Molecules are chosen to fill series, and some have never been made.", "series": ["The ions of MH(OEt), in the gas", "The ions of Al(OEt)X, in the gas", "The ions of AlHX, in the gas", "The ions of AlHₙ(OEt), in the gas", "The ions of AlH₂₋ₙ(OEt)ₙ, in the gas"], "method": {"structure": "The lowest form found of the neutral, a doublet, from starts that the learned potential OrbMol-v2 proposed. It was relaxed in ωB97X-D3(BJ), in PySCF.", "cross_section": "The binary-encounter-Bethe (BEB) model of Kim and Rudd (Phys. Rev. A 50, 3954), a formula with no fitted constant, on the binding and kinetic energies of Hartree–Fock orbitals from PySCF 2.15.1. Those are in def2-TZVP. The level with the largest share (97%) of the orbital that ωB97X-D3(BJ)'s ion lacks is moved to ωB97M-V's vertical ionisation energy, as is any that lies above that, and the others keep Hartree–Fock's energies, which are often too deep. The rates depend strongly on those levels, so they're rougher than the peak. It's the total over all the ions that a collision gives, but leaves out excitation followed by autoionisation. Orbitals of like energies are listed together. Atoms beyond Ne have that basis uncontracted, and SBKJC core potentials, after Huo and Kim (Chem. Phys. Lett. 319, 576). Ionisation from those cores is left out.", "on_G₀W₀'s_levels": "The same sum, on ωB97X-D3(BJ)'s orbitals in that basis, with their binding energies from PySCF's G₀W₀ (density-fitted, by analytic continuation), and with no level moved. Each estimates a band of the photoelectron spectrum, without spin–orbit coupling, though beyond about 20 eV a real band often breaks up into satellites. Levels that DFT puts deeper than 40 eV only keep DFT's energies, and are marked so. A level's make-up is Löwdin's, in the free atoms' orbitals. Each spin has levels of its own, which only roughly stand for the ion's multiplets.", "dipole_and_polarisability": "ωB97M-V without its VV10 term, in PySCF, with all electrons in x2c-TZVPPall and diffuse functions. The polarisability is the electronic part alone, from the dipole in small static fields."}, "checks_against_measurements": ["On 13 measured peak cross sections of main-group molecules (etchants, CO2 and halides of Si, Ga, Ge and Sn), BEB on Hartree–Fock's levels is off by a mean of 1.54 Å² (20.6%), and it misses the limits that were set beforehand (20% in values, 50% in their differences, and 85% of those with the right sign). Its mean signed error is -9.8%, and its largest is 3.71 Å². Its differences between related molecules are 38% off, and 10 of the 11 that are clearly not zero have the right sign. On those 13, BEB on G₀W₀'s levels is off by 22.7%, and misses the limits too. On 7 more (alcohols, oxides of nitrogen and C2H2), which are too few to judge, the two are off by 12.5% and 20.6%, or 16.1% and 19.5% with a rough value for SiMe4.", "The rates, and the cross sections away from the peak, aren't checked.", "On 240 measured photoelectron bands up to 20 eV, of 50 small closed-shell molecules with no metal (matched in order), G₀W₀ is off by a mean of 0.24 eV (1.6%) and at most 1.0 eV, which passes the limit of 3% that was set beforehand. On 58 measured first bands of closed shells, many with heavy atoms, G₀W₀ is off by a mean of 0.15 eV (1.3%) and at most 0.5 eV, which passes the limit of 3% that was set beforehand. Radicals' aren't checked.", "On 16 measured polarisabilities (of hydrides, halides, three metallocenes and OsO4), ωB97M-V is off by a mean of 0.31 Å³ (3.6%), which passes the limit of 6% that was set beforehand, as do its trends. It had no case like this one, so this counts as unchecked."], "vertical_ionisation_energy_eV": {"ωB97M-V": 7.53, "PBE0-D3(BJ)": 7.72, "r²SCAN-D4": 7.73, "B2GP-PLYP-D3(BJ)": 7.61, "CCSD(T)": 7.61}, "Hartree–Fock_orbitals_[binding_eV,kinetic_eV,electrons]": [[8.3, 13.7, 1, "moved to the ionisation energy"], [11.9, 49.5, 2], [12.0, 41.7, 1], [12.3, 19.8, 1], [12.3, 42.6, 1], [13.4, 18.2, 1], [14.4, 32.5, 3], [14.7, 31.4, 1], [15.7, 40.5, 2], [17.3, 33.0, 2], [18.0, 36.8, 2], [22.7, 39.0, 2], [27.3, 39.5, 2], [35.9, 69.0, 2], [305.9, 436.0, 4], [558.6, 794.4, 2]], "BEB_cross_section_Å²": {"8 eV": 0.0965, "10 eV": 0.515, "12 eV": 0.875, "15 eV": 1.93, "20 eV": 4.18, "30 eV": 7.38, "50 eV": 9.88, "70 eV": 10.3, "100 eV": 9.98, "200 eV": 7.84, "500 eV": 4.57, "1000 eV": 2.77}, "its_peak": {"eV": 71, "Å²": 10.3}, "BEB_rate_coefficient_for_Maxwellian_electrons_m³_per_s": {"kT = 2 eV": {"value": 5.7e-16, "with_the_methods'_highest_and_lowest_ionisation_energies": [5.1e-16, 5.7e-16]}, "kT = 3 eV": {"value": 3.2e-15, "with_the_methods'_highest_and_lowest_ionisation_energies": [3e-15, 3.2e-15]}, "kT = 5 eV": {"value": 1.7e-14, "with_the_methods'_highest_and_lowest_ionisation_energies": [1.6e-14, 1.7e-14]}, "kT = 10 eV": {"value": 7.7e-14, "with_the_methods'_highest_and_lowest_ionisation_energies": [7.6e-14, 7.7e-14]}}, "on_G₀W₀'s_levels": {"G₀W₀_levels_[binding_eV,kinetic_eV,electrons,make-up]": [[8.0, 15.9, 1, "42% Al 3p, 32% Al 3s"], [10.9, 51.0, 3, "61% O 2p"], [11.3, 46.0, 1, "49% O 2p, 25% H 1s"], [12.0, 17.3, 1, "51% H 1s, 22% Al 3s"], [12.8, 20.8, 1, "49% H 1s"], [13.5, 33.7, 2, "44% C 2p, 34% H 1s"], [13.8, 29.5, 2, "48% C 2p, 36% H 1s"], [14.5, 38.7, 2, "55% C 2p, 27% O 2p"], [16.1, 31.5, 2, "52% C 2p, 22% H 1s"], [16.6, 37.0, 1, "38% C 2p, 36% O 2p"], [16.7, 36.7, 1, "36% O 2p, 36% C 2p"], [20.5, 40.4, 2, "31% C 2s, 30% H 1s"], [24.1, 41.1, 2, "50% C 2s, 26% H 1s"], [30.5, 69.0, 2, "64% O 2s"], [280.0, 435.5, 4, "99% C 1s", "DFT's"], [522.4, 793.8, 2, "100% O 1s", "DFT's"]], "BEB_cross_section_Å²": {"8 eV": 0.00698, "10 eV": 0.35, "12 eV": 0.822, "15 eV": 2.12, "20 eV": 4.7, "30 eV": 8.22, "50 eV": 10.9, "70 eV": 11.3, "100 eV": 10.9, "200 eV": 8.53, "500 eV": 4.96, "1000 eV": 2.99}, "its_peak": {"eV": 70, "Å²": 11.3}, "BEB_rate_coefficient_for_Maxwellian_electrons_m³_per_s": {"kT = 2 eV": 4.9e-16, "kT = 3 eV": 3.2e-15, "kT = 5 eV": 1.8e-14, "kT = 10 eV": 8.5e-14}, "agreement": "Its first level, at 7.96 eV, is 6% above ωB97M-V's vertical ionisation energy. Its peak is 10% above that on Hartree–Fock's levels, and its rate at kT = 3 eV is 2% below theirs."}, "in_ωB97M-V": {"dipole_moment_D": 1.3, "mean_polarisability_Å³": 10.3}, "atoms_in_ωB97X-D3(BJ)_Å": "Al 0.000 0.000 0.000; H -1.140 -0.476 -1.018; C 1.478 3.523 0.225; C 1.973 2.120 -0.084; O 0.919 1.309 -0.549; H 0.735 3.500 1.026; H 2.308 4.161 0.541; H 1.016 3.964 -0.661; H 2.435 1.680 0.810; H 2.743 2.159 -0.863", "run_times": ["ωB97X-D3(BJ) relaxations of a neutral species, with its vibrations, and its single points in four functionals and with spin–orbit coupling, and its ions at that structure, its Hartree–Fock orbitals and its dipole in small fields, in PySCF (10 atoms): 475 s on 4 vCPUs (Intel Xeon).", "ωB97X-D3(BJ) single points of a neutral and its cation, with the neutral's Hartree–Fock orbitals and G0W0 levels, in PySCF (10 atoms): 29 s on 4 vCPUs (Intel Xeon)."]}